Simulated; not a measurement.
{"series": "Ions by the loss of O from CrOBrₙ, in the gas", "what_changes": "the number of Br ligands, n", "about": "These values are gathered from the members' own records, and the series may have further members that aren't given here. A pair of members is compared in the methods that have both. The methods disagree on it if two put it in opposite orders, each by more than any stated margin, and it's otherwise too close to tell if one is within that margin. Signs are counted likewise. A percentage is null where the mean size is within the margin. Agreement between methods doesn't show that they're right.", "quantities": [{"quantity": "the threshold at 0 K of dissociative attachment, with the electron on what is lost, in eV", "methods_and_checks": ["A threshold is the least energy that an electron has to bring for the parts at rest, with no barrier or resonance calculated, and a negative one means that the step gives out energy. Single points in PySCF, in a triple-zeta basis with diffuse functions (quadruple zeta for CCSD(T)), on ωB97X-D3(BJ) structures, with a shared spin–orbit shift and, unless the value is vertical, zero-point energy. A member may never have been made. Each ion has the lowest form that any start reached. Other isomers weren't searched for, and may lie lower. Thresholds of attachment aren't checked against measurements."], "members": [{"member": "e⁻ + CrO → Cr + O⁻", "note": "ωB97M-V is 0.45 eV from CCSD(T) for this value, so the main value is unsure. CCSD(T) is unsure, since its triples move it by 0.61 eV for this value. Its own record has more doubts.", "ωB97M-V": 2.74, "PBE0-D3(BJ)": 2.76, "r²SCAN-D4": 3.18, "B2GP-PLYP-D3(BJ)": 2.58, "CCSD(T)": 3.19}, {"member": "e⁻ + CrOBr → CrBr + O⁻", "note": "ωB97M-V is 0.63 eV from CCSD(T) for this value, so the main value is unsure. CCSD(T) is unsure, since its triples move it by 0.78 eV for this value. Its own record has more doubts.", "ωB97M-V": 3.11, "PBE0-D3(BJ)": 3.2, "r²SCAN-D4": 3.7, "B2GP-PLYP-D3(BJ)": 3.08, "CCSD(T)": 3.74}, {"member": "e⁻ + CrOBr2 → CrBr2 + O⁻", "note": "ωB97M-V is 0.73 eV from CCSD(T) for this value, so the main value is unsure. CCSD(T) is unsure, since its triples move it by 1.21 eV for this value. Its own record has more doubts.", "ωB97M-V": 2.86, "PBE0-D3(BJ)": 3.05, "r²SCAN-D4": 3.72, "B2GP-PLYP-D3(BJ)": 3.5, "CCSD(T)": 3.59}, {"member": "e⁻ + CrOBr3 → CrBr3 + O⁻", "note": "ωB97M-V is 1.00 eV from CCSD(T) for this value, so the main value is unsure. CCSD(T) is unsure, since its triples move it by 1.52 eV for this value. Its own record has more doubts.", "ωB97M-V": 2.14, "PBE0-D3(BJ)": 2.37, "r²SCAN-D4": 3.25, "B2GP-PLYP-D3(BJ)": 2.68, "CCSD(T)": 3.14}], "agreement": {"margin": 0.05, "all methods": {"on_each_member's_sign": {"agree": 4, "disagree": 0}, "on_each_pair's_order": {"agree": 4, "disagree": 2}}, "PBE0-D3(BJ) against ωB97M-V": {"on_each_member's_sign": {"agree": 4, "disagree": 0}, "on_each_pair's_order": {"agree": 6, "disagree": 0}, "mean_difference": 0.132, "mean_absolute_difference_as_percent_of_the_mean_size": 4.9, "mean_absolute_difference_in_changes_between_members_as_percent_of_their_mean_size": 24.1}, "r²SCAN-D4 against ωB97M-V": {"on_each_member's_sign": {"agree": 4, "disagree": 0}, "on_each_pair's_order": {"agree": 4, "disagree": 1, "too_close_to_tell": 1}, "mean_difference": 0.75, "mean_absolute_difference_as_percent_of_the_mean_size": 27.6, "mean_absolute_difference_in_changes_between_members_as_percent_of_their_mean_size": 75.2}, "B2GP-PLYP-D3(BJ) against ωB97M-V": {"on_each_member's_sign": {"agree": 4, "disagree": 0}, "on_each_pair's_order": {"agree": 4, "disagree": 2}, "mean_difference": 0.248, "mean_absolute_difference_as_percent_of_the_mean_size": 12.6, "mean_absolute_difference_in_changes_between_members_as_percent_of_their_mean_size": 98.0}, "CCSD(T) against ωB97M-V": {"on_each_member's_sign": {"agree": 4, "disagree": 0}, "on_each_pair's_order": {"agree": 5, "disagree": 0, "too_close_to_tell": 1}, "mean_difference": 0.703, "mean_absolute_difference_as_percent_of_the_mean_size": 25.9, "mean_absolute_difference_in_changes_between_members_as_percent_of_their_mean_size": 57.8}}}, {"quantity": "the threshold at 0 K of dissociative ionisation, in eV", "methods_and_checks": ["A threshold is the least energy that an electron has to bring for the parts at rest, with no barrier or resonance calculated, and a negative one means that the step gives out energy. Single points in PySCF, in a triple-zeta basis with diffuse functions (quadruple zeta for CCSD(T)), on ωB97X-D3(BJ) structures, with a shared spin–orbit shift and, unless the value is vertical, zero-point energy. A member may never have been made. Each ion has the lowest form that any start reached. Other isomers weren't searched for, and may lie lower. The check that follows covers only the members that are marked as within it. On 16 measured thresholds of dissociative ionisation (of halomethanes, three hydrides and three carbonyls), ωB97M-V is off by a mean of 0.25 eV (2.1%), which passes the limit of 3% that was set beforehand, as do its trends."], "members": [{"member": "e⁻ + CrO → Cr⁺ + O + 2 e⁻", "note": "ωB97M-V is 0.38 eV from CCSD(T) for this value, so the main value is unsure. CCSD(T) is unsure, since its triples move it by 0.87 eV for this value. Its own record has more doubts.", "ωB97M-V": 10.98, "PBE0-D3(BJ)": 11.2, "r²SCAN-D4": 12.04, "B2GP-PLYP-D3(BJ)": 10.72, "CCSD(T)": 11.36}, {"member": "e⁻ + CrOBr → CrBr⁺ + O + 2 e⁻", "note": "ωB97M-V is 0.57 eV from CCSD(T) for this value, so the main value is unsure. CCSD(T) is unsure, since its triples move it by 0.97 eV for this value. Its own record has more doubts.", "ωB97M-V": 12.74, "PBE0-D3(BJ)": 12.85, "r²SCAN-D4": 13.45, "B2GP-PLYP-D3(BJ)": 12.68, "CCSD(T)": 13.31}, {"member": "e⁻ + CrOBr2 → CrBr2⁺ + O + 2 e⁻", "note": "ωB97M-V is 0.45 eV from CCSD(T) for this value, so the main value is unsure. CCSD(T) is unsure, since its triples move it by 0.83 eV for this value. Its own record has more doubts.", "ωB97M-V": 13.9, "PBE0-D3(BJ)": 13.76, "r²SCAN-D4": 14.22, "B2GP-PLYP-D3(BJ)": 14.13, "CCSD(T)": 14.35}, {"member": "e⁻ + CrOBr3 → CrBr3⁺ + O + 2 e⁻", "note": "The methods disagree on the spin of CrBr3⁺: the singlet is lower in B2GP-PLYP-D3(BJ), by up to 0.56 eV. The relaxed CrBr3⁺ is taken as the triplet in every method. ωB97M-V is 0.51 eV from CCSD(T) for this value, so the main value is unsure. Its own record has more doubts.", "ωB97M-V": 13.63, "PBE0-D3(BJ)": 13.47, "r²SCAN-D4": 14.02, "B2GP-PLYP-D3(BJ)": 14.14, "CCSD(T)": 14.14}], "agreement": {"margin": 0.05, "all methods": {"on_each_member's_sign": {"agree": 4, "disagree": 0}, "on_each_pair's_order": {"agree": 5, "disagree": 0, "too_close_to_tell": 1}}, "PBE0-D3(BJ) against ωB97M-V": {"on_each_member's_sign": {"agree": 4, "disagree": 0}, "on_each_pair's_order": {"agree": 6, "disagree": 0}, "mean_difference": 0.0075, "mean_absolute_difference_as_percent_of_the_mean_size": 1.2, "mean_absolute_difference_in_changes_between_members_as_percent_of_their_mean_size": 14.4}, "r²SCAN-D4 against ωB97M-V": {"on_each_member's_sign": {"agree": 4, "disagree": 0}, "on_each_pair's_order": {"agree": 6, "disagree": 0}, "mean_difference": 0.62, "mean_absolute_difference_as_percent_of_the_mean_size": 4.8, "mean_absolute_difference_in_changes_between_members_as_percent_of_their_mean_size": 26.3}, "B2GP-PLYP-D3(BJ) against ωB97M-V": {"on_each_member's_sign": {"agree": 4, "disagree": 0}, "on_each_pair's_order": {"agree": 5, "disagree": 0, "too_close_to_tell": 1}, "mean_difference": 0.105, "mean_absolute_difference_as_percent_of_the_mean_size": 2.1, "mean_absolute_difference_in_changes_between_members_as_percent_of_their_mean_size": 26.9}, "CCSD(T) against ωB97M-V": {"on_each_member's_sign": {"agree": 4, "disagree": 0}, "on_each_pair's_order": {"agree": 6, "disagree": 0}, "mean_difference": 0.477, "mean_absolute_difference_as_percent_of_the_mean_size": 3.7, "mean_absolute_difference_in_changes_between_members_as_percent_of_their_mean_size": 6.5}}}, {"quantity": "the threshold at 0 K of dissociative attachment, with the electron on what remains, in eV", "methods_and_checks": ["A threshold is the least energy that an electron has to bring for the parts at rest, with no barrier or resonance calculated, and a negative one means that the step gives out energy. Single points in PySCF, in a triple-zeta basis with diffuse functions (quadruple zeta for CCSD(T)), on ωB97X-D3(BJ) structures, with a shared spin–orbit shift and, unless the value is vertical, zero-point energy. A member may never have been made. Each ion has the lowest form that any start reached. Other isomers weren't searched for, and may lie lower. Thresholds of attachment aren't checked against measurements."], "members": [{"member": "e⁻ + CrO → Cr⁻ + O", "note": "CCSD(T) is unsure, since its triples move it by 0.61 eV for this value. In the reference determinant of B2GP-PLYP-D3(BJ), CrO is a mixture of spins (⟨S²⟩ is 6.56, against 6.00 for a pure quintet), which makes B2GP-PLYP-D3(BJ) less sure.", "ωB97M-V": 3.65, "PBE0-D3(BJ)": 3.81, "r²SCAN-D4": 4.35, "B2GP-PLYP-D3(BJ)": 3.49, "CCSD(T)": 3.95}, {"member": "e⁻ + CrOBr → CrBr⁻ + O", "note": "ωB97M-V is 0.46 eV from CCSD(T) for this value, so the main value is unsure. CCSD(T) is unsure, since its triples move it by 0.92 eV for this value. Its own record has more doubts.", "ωB97M-V": 3.43, "PBE0-D3(BJ)": 3.32, "r²SCAN-D4": 3.89, "B2GP-PLYP-D3(BJ)": 3.3, "CCSD(T)": 3.89}, {"member": "e⁻ + CrOBr2 → CrBr2⁻ + O", "note": "ωB97M-V is 0.69 eV from CCSD(T) for this value, so the main value is unsure. CCSD(T) is unsure, since its triples move it by 1.40 eV for this value. Its own record has more doubts.", "ωB97M-V": 1.58, "PBE0-D3(BJ)": 1.65, "r²SCAN-D4": 2.49, "B2GP-PLYP-D3(BJ)": 2.07, "CCSD(T)": 2.27}, {"member": "e⁻ + CrOBr3 → CrBr3⁻ + O", "note": "ωB97M-V is 1.10 eV from CCSD(T) for this value, so the main value is unsure. CCSD(T) is unsure, since its triples move it by 2.24 eV for this value. Its own record has more doubts.", "ωB97M-V": -0.44, "PBE0-D3(BJ)": -0.04, "r²SCAN-D4": 1.31, "B2GP-PLYP-D3(BJ)": 0.24, "CCSD(T)": 0.66}], "agreement": {"margin": 0.05, "all methods": {"on_each_member's_sign": {"agree": 3, "disagree": 1}, "on_each_pair's_order": {"agree": 6, "disagree": 0}}, "PBE0-D3(BJ) against ωB97M-V": {"on_each_member's_sign": {"agree": 3, "disagree": 0, "too_close_to_tell": 1}, "on_each_pair's_order": {"agree": 6, "disagree": 0}, "mean_difference": 0.13, "mean_absolute_difference_as_percent_of_the_mean_size": 8.1, "mean_absolute_difference_in_changes_between_members_as_percent_of_their_mean_size": 11.5}, "r²SCAN-D4 against ωB97M-V": {"on_each_member's_sign": {"agree": 3, "disagree": 1}, "on_each_pair's_order": {"agree": 6, "disagree": 0}, "mean_difference": 0.955, "mean_absolute_difference_as_percent_of_the_mean_size": 42.0, "mean_absolute_difference_in_changes_between_members_as_percent_of_their_mean_size": 28.9}, "B2GP-PLYP-D3(BJ) against ωB97M-V": {"on_each_member's_sign": {"agree": 3, "disagree": 1}, "on_each_pair's_order": {"agree": 6, "disagree": 0}, "mean_difference": 0.22, "mean_absolute_difference_as_percent_of_the_mean_size": 16.0, "mean_absolute_difference_in_changes_between_members_as_percent_of_their_mean_size": 22.2}, "CCSD(T) against ωB97M-V": {"on_each_member's_sign": {"agree": 3, "disagree": 1}, "on_each_pair's_order": {"agree": 6, "disagree": 0}, "mean_difference": 0.638, "mean_absolute_difference_as_percent_of_the_mean_size": 28.0, "mean_absolute_difference_in_changes_between_members_as_percent_of_their_mean_size": 18.6}}}]}